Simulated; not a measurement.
{"step": "Si(CH3)2(N(C(CH3)(NCH3))(CH3))* → Si(CH3)(N(C(CH3)(NCH3))(CH3))* + CH3*", "face": "Ru(0001)", "about": "Part of a network of reactions for the thermal atomic layer deposition of Ru on itself. The slab was cut from the crystal at rev-vdW-DF2's lattice (a = 2.711, c = 4.276 Å), and is 6.4 Å thick, with its lowest 50% of atoms held. In rev-vdW-DF2's tests of this slab with Cl, CO and an adatom, a finer k-mesh than the energies' moved an energy of adsorption by up to 0.01 eV (0.5%), a wider cell (where the site was the same) by 0.01 eV (0.6%), and more held layers by 0.07 eV (3.3%), where the percentages are of those energies' mean size.", "method": "Plane-wave PAW DFT in our DFT code. rev-vdW-DF2 made the structures and vibrations, from starts that learned potentials proposed, and r²SCAN+rVV10, optB88-vdW and RPBE are single points on those structures. optB88-vdW is close kin to rev-vdW-DF2, so their agreement shows little, and RPBE has no dispersion, so it binds large fragments too weakly. A star marks what is adsorbed. Each fragment is alone in its cell on a clean face, where a film that grows is crowded and rough. Energies are electronic, with no zero-point energy unless they say so. The slab is Ru64, with its lowest 32 atoms held, in a cell of 1.02 nm² by 25 Å, with a dipole correction. Its k-mesh is 2×2 shifted for structures and 3×3 shifted for energies, which are extrapolated from a Gaussian smearing of 0.2 eV. Each energy had a search for lower electronic states. rev-vdW-DF2's also tested for a magnet, and the other methods have spin only where it found one. Wavenumbers are with the slab held still, so by the reduced mass the stretch of a bond to one of its atoms is too low, by up to about half where that atom is much the lighter. Reactants and products are each at their lowest found, and apart, from runs that aren't among those timed here. Atoms count as bonded within 1.22 times the sum of their covalent radii plus 0.1 Å, and hollows of different stacking aren't told apart.", "search": "The learned potential PET-MAD began 18 scans and 40 guesses with the bonds half made, and refined the lowest, which it also tried at 24 other places. Another learned potential climbed from 32 copies of the lowest tops. DFT tried 1 of the lowest paths, and a lower one may exist. Moves between sites and conformers are taken to be faster than the step. One calculator jumped between all these structures, which is the likely cause of any warning on its trajectory's energy.", "known_errors": ["Against 15 barriers of small molecules on Ru, Rh, Ir and NiAl, derived from measurements (three are those of functionals that match molecular beams, one of them RPBE), the mean absolute error was 0.41 eV (46% of the mean size) in rev-vdW-DF2, 0.50 (55%) in r²SCAN+rVV10, 0.35 (39%) in optB88-vdW and 0.16 (18%) in RPBE. On average rev-vdW-DF2 put the 7 from the gas 0.56 eV (77%) too low, the 5 splittings on the surface 0.29 eV (31%) too low and the 3 recombinations 0.28 eV (22%) too high. In rev-vdW-DF2, 29 differences between them of over 0.2 eV (0.87 on average) were 58% off, and 86% had the right sign. So rev-vdW-DF2 missed our pass mark (0.2 eV and 25%, with differences under 50% off and 85% right in sign). RPBE met it. Trends between faces are barely tested. No measured case had a halogen, a precursor or a large ligand, or was on Mo or a silicide.", "A random 162 steps were searched again on PET-MAD alone, about three times as hard and from another seed. In rev-vdW-DF2 its top was over 0.1 eV lower (about 14% of a typical barrier) in 24, and that much higher in 11. Only 10 of the lower ones were converged saddles that lead to the products, and those were at most 0.5 eV lower.", "As a test of the program alone, VASP made r²SCAN+rVV10 single points on the same structures for 1099 steps of smaller fragments without spin. Its barriers differed from our DFT code's by a mean 0.004 eV (0.6% of their mean size), and by at most 0.03."], "outcome": "The top is a saddle that was converged on DFT's forces, with a negative curvature along its mode. DFT relaxations from its two sides gave the structures before and after it. Those could stop at 0.05 eV/Å, so either may be a shelf and no true minimum.", "top_above_the_reactants_eV": {"rev-vdW-DF2": 0.44, "r²SCAN+rVV10": 0.41, "optB88-vdW": 0.47, "RPBE": 0.34, "range": "0.13 eV, 31% of their mean size (0.06 eV without RPBE)"}, "reaction_energy_eV": {"rev-vdW-DF2": -0.52, "r²SCAN+rVV10": -0.57, "optB88-vdW": -0.34, "RPBE": -0.42, "range": "0.23 eV, 50% of their mean size (0.23 eV without RPBE)", "signs": "agree"}, "rates": {"about": "By transition-state theory, at kT/h over the highest in free energy of the top and the two sides, with no tunnelling, diffusion or count of equivalent paths. Where two fragments meet, a constant is per site, and is to be multiplied by both coverages. The adsorbate's atoms vibrate harmonically on a rigid slab, with imaginary modes and those under 50 cm⁻¹ raised to that, which understates the entropy of what is loosely bound.", "°C": [200, 300, 400], "forward": {"rev-vdW-DF2_zero_point_change_to_the_top_eV": -0.02, "rev-vdW-DF2_prefactor_over_the_top_at_300_°C_per_s": "1.2e+13", "log10_rate_constant_per_s": {"rev-vdW-DF2": [8.6, 9.4, 10.0], "r²SCAN+rVV10": [9.0, 9.7, 10.3], "optB88-vdW": [8.3, 9.2, 9.8], "RPBE": [9.7, 10.3, 10.7], "range": [1.4, 1.1, 0.9], "range_without_RPBE": [0.7, 0.5, 0.5]}}, "backward": {"rev-vdW-DF2_zero_point_change_to_the_top_eV": 0.09, "rev-vdW-DF2_prefactor_over_the_top_at_300_°C_per_s": "6.5e+12", "log10_rate_constant_per_s": {"rev-vdW-DF2": [1.7, 3.6, 5.0], "r²SCAN+rVV10": [1.5, 3.5, 4.8], "optB88-vdW": [3.3, 4.9, 6.1], "RPBE": [3.8, 5.3, 6.4], "range": [2.3, 1.8, 1.6], "range_without_RPBE": [1.8, 1.4, 1.3]}}}, "in_rev-vdW-DF2": {"apart": {"Si(CH3)2(N(C(CH3)(NCH3))(CH3))*": "N to 2 Ru; C to 1 Ru; N to 1 Ru; Si to 2 Ru", "CH3*": "C to 3 Ru", "Si(CH3)(N(C(CH3)(NCH3))(CH3))*": "N to 2 Ru; C to 1 Ru; N to 1 Ru; Si to 3 Ru"}, "along_the_path": {"before": {"eV_against_the_top_on_the_structures_mesh": -0.24, "parting_Si16–C17_Å": 1.92, "bonded": "N to 1 Ru (×2); Si to 3 Ru"}, "top": {"eV_against_the_top_on_the_structures_mesh": 0.0, "parting_Si16–C17_Å": 2.26, "bonded": "N to 1 Ru (×2); Si to 3 Ru; C to 1 Ru"}, "after": {"eV_against_the_top_on_the_structures_mesh": -0.48, "parting_Si16–C17_Å": 3.13, "bonded": "N to 1 Ru (×2); Si to 3 Ru; C to 3 Ru; H to 1 Ru (×2)"}}, "at_the_top": {"bonds_to_the_slab_Å": {"N5–Ru(s)": [2.13], "N11–Ru(s)": [2.26], "Si16–Ru(s)": [2.36, 2.36, 2.67], "C17–Ru(s)": [2.29]}, "own_bonds_Å": {"C1–N5": 1.47, "N5–C6": 1.31, "C6–C7": 1.51, "C6–N11": 1.4, "N11–C12": 1.48, "N11–Si16": 1.94, "Si16–C17": 2.26, "Si16–C21": 1.9}, "bader_charge_e": 0.12, "bader_charges_e": {"C1": 0.3, "N5": -1.1, "C6": 0.96, "C7": 0.02, "N11": -1.28, "C12": 0.28, "Si16": 1.76, "C17": -0.39, "C21": -0.68}, "work_function_eV": {"clean": 5.3, "with_it": 3.47}, "d_band_centre_of_the_bonded_atoms_when_clean_eV": -1.46, "largest_move_of_a_slab_atom_Å": 0.17, "wavenumbers_cm-1": "148i 47 76 105 114 145 149 165 187 200 212 221 229 240 277 296 323 333 360 370 384 418 451 506 538 601 614 666 716 755 770 789 937 993 1007 1073 1087 1093 1094 1128 1187 1219 1253 1350 1355 1366 1372 1389 1393 1399 1406 1412 1419 1428 1440 1457 1536 2783 2883 2898 2915 2923 2934 2947 2966 2973 2983 3003 3008 3008 3027 3081", "structure_Å": "C1 0.00 0.00 2.89; H2 1.08 -0.25 2.85; H3 -0.33 0.11 3.94; H4 -0.13 0.97 2.39; N5 -0.80 -1.00 2.17; C6 -1.21 -2.05 2.83; C7 -0.62 -2.44 4.17; H8 -0.30 -3.49 4.13; H9 0.25 -1.83 4.41; H10 -1.36 -2.35 4.98; N11 -2.22 -2.87 2.30; C12 -2.39 -4.18 2.98; H13 -3.25 -4.69 2.52; H14 -1.51 -4.82 2.82; H15 -2.59 -4.06 4.06; Si16 -3.95 -2.12 1.89; C17 -3.61 0.07 2.33; H18 -3.08 -0.39 3.19; H19 -4.59 0.42 2.67; H20 -2.99 0.96 2.11; C21 -4.86 -2.33 3.54; H22 -5.19 -3.37 3.65; H23 -4.26 -2.04 4.42; H24 -5.76 -1.70 3.50; Ru(s) -0.92 -0.70 0.06; Ru(s) -2.26 -3.06 0.05; Ru(s) -5.06 -3.08 0.03; Ru(s) -3.66 -0.58 0.13"}}, "run_times": ["a search for a fragment's poses with the learned potential PET-MAD (88 atoms): 931 s on 16 vCPUs (Intel Xeon).", "a search for a step's saddles with the learned potential PET-MAD (88 atoms): 550 s on 16 vCPUs (Intel Xeon).", "rev-vdW-DF2 search for a saddle and its ends in our DFT code, with the learned potential PET-MAD choosing the steps (88 atoms): 641 s on 16 vCPUs (Intel Xeon).", "rev-vdW-DF2 relaxation of a slab in our DFT code (64 atoms): 29 s on 16 vCPUs (AMD EPYC).", "rev-vdW-DF2 single point on a slab in our DFT code, with a search for lower electronic states, 3 runs (64 to 88 atoms): 18 to 694 s each on 16 vCPUs (AMD EPYC, Intel Xeon).", "r²SCAN+rVV10 single point on a slab in our DFT code, with a search for lower electronic states, 2 runs (64 to 88 atoms): 115 to 351 s each on 16 vCPUs (AMD EPYC, Intel Xeon).", "optB88-vdW single point on a slab in our DFT code, with a search for lower electronic states, 2 runs (64 to 88 atoms): 35 to 54 s each on 16 vCPUs (AMD EPYC).", "RPBE single point on a slab in our DFT code, with a search for lower electronic states, 2 runs (64 to 88 atoms): 31 to 132 s each on 16 vCPUs (AMD EPYC, Intel Xeon).", "searches for saddles and their ends with a learned potential, and not DFT (88 atoms): 27 s on one shared H100.", "rev-vdW-DF2 force constants of an adsorbate by finite differences in our DFT code, 4 runs (88 atoms): 579 to 1,665 s each on 16 vCPUs (AMD EPYC, Intel Xeon)."]}